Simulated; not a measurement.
{"formula": "Ba2MgZn4Sn3", "space_group": "P-4m2", "property": "Bader charges", "method": {"name": "r²SCAN, with Bader's analysis of the density", "program": "our DFT code", "known_error": "In our tests on over 100 crystals, our DFT code's and VASP's mean charges of an element differed by 0.01 e in the median, and by about 0.3 e at most, in perchlorates, where our DFT code's match a calculation with all the electrons."}, "notes": ["Sites are numbered by element in the order of the structure's list, and are given only where an element's atoms differ by 0.05 e or more.", "A Bader charge is not an oxidation state: in a salt it's usually smaller, and in an alloy it also counts how the atoms share the space.", "Our own script averages the atoms' charges, and gives any maximum of the density on a bond between two like atoms of a non-metal or metalloid to those atoms.", "Electrons between the atoms, as in an electride, count as an atom's unless the density has a maximum there.", "The values leave out spin–orbit coupling."], "values": {"mean_charges_e": {"Ba": 1.22, "Mg": 1.32, "Zn": -0.4, "Sn": -0.72}, "charges_of_unlike_sites_e": {"Zn1": -0.03, "Zn2": -0.03, "Zn3": -0.76, "Sn1": -0.8, "Sn2": -0.68}, "mean_basin_volumes_Å3": {"Ba": 27.7, "Mg": 9.8, "Zn": 22.7, "Sn": 32.1}}, "structure": {"cell": {"a": 4.66, "c": 11.625}, "sites": [["Ba", "2g", 0, 0.5, 0.2616], ["Mg", "1a", 0, 0, 0], ["Zn", "1c", 0.5, 0.5, 0.5], ["Zn", "1d", 0, 0, 0.5], ["Zn", "2g", 0, 0.5, 0.8633], ["Sn", "1b", 0.5, 0.5, 0], ["Sn", "2g", 0, 0.5, 0.6289]], "relaxed_in": "r²SCAN", "starting_structure": "a calculated one from the Alexandria database"}, "ground_state": {"method": "r²SCAN", "program": "our DFT code", "energy_above_hull_meV_per_atom": 53, "magnetic_order": "none"}, "run_times": {"this_property": ["Our DFT code, r²SCAN single point with Bader charges (10 atoms, 384 k-points): 69 s on 4 vCPUs (Intel Xeon)."]}}